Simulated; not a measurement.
{"formula": "BePo", "space_group": "F-43m", "property": "phonon spectrum", "method": {"name": "harmonic phonons by finite displacements in r²SCAN", "program": "The DFT code for the forces and phonopy 4.13 for the interpolation, with our own scripts for the force constants and sums", "known_error": "In our tests of r²SCAN on insulators without moments, the highest optical frequency at Γ, without any longitudinal shift, was typically 1.3% from the measured one (91 crystals) and the entropy at 298 K 1.2% (62), with nine in ten within about 6 and 4%, but one soft polar mode was 30% too low."}, "notes": ["The force constants are from frozen waves at 11 distinct wavevectors, on a superlattice that is at least 20 Å across.", "The LO–TO splitting is from Born charges and ε∞ found by perturbation theory with r²SCAN.", "The optical frequencies at Γ are without the shift of the longitudinal modes.", "The sums over the modes are given whether or not the crystal survives to each temperature, and leave out anharmonicity and thermal expansion.", "An instability between the calculated wavevectors could be missed, as could a weak one to a uniform strain.", "The Debye temperature is that of a Debye spectrum with the same mean frequency, and can lie far from the usual one, which rests on the sound waves.", "The dispersion's lines are in the reciprocal axes of the conventional cell, and run from Γ up to the wave that doubles the primitive cell. A point with * is interpolated, which is least sure for the lowest branches, and can make a real mode imaginary. At ζ = 0 the longitudinal modes have their shift for that direction.", "The vibrations are calculated without spin–orbit coupling, which can shift them with such heavy atoms.", "The remaining notes are on the crystal's structure and ground state.", "Nearly all the compounds of Po from which the hull is built are copies of like elements' compounds, so a missing competing phase is likelier than usual.", "Without spin–orbit coupling, the gap in r²SCAN of a compound of Pb, Bi or Po can be far wider than the real one, as it is in PbTe and Bi₂Te₃.", "With spin–orbit coupling a gap in r²SCAN is usually too narrow, so it needn't be nearer the real one than the gap without."], "values": {"has_imaginary_modes": false, "highest_frequency_cm-1": 503, "optical_frequencies_at_gamma_cm-1": [426, 426, 426], "highest_longitudinal_frequency_at_gamma_cm-1": 459, "frequencies_at_zone_boundary_cm-1": {"L": [51, 51, 116, 409, 409, 467], "X": [71, 71, 116, 376, 376, 503]}, "dispersion_cm-1": {"(ζ, 0, 0)": {"ζ = 0": [0, 0, 0, 426, 426, 459], "ζ = 1/4*": [33, 33, 47, 418, 418, 460], "ζ = 1/2": [56, 56, 85, 393, 393, 479], "ζ = 3/4*": [67, 67, 109, 379, 379, 493], "ζ = 1": [71, 71, 116, 376, 376, 503]}, "(ζ, ζ, 0)": {"ζ = 0": [0, 0, 0, 426, 426, 459], "ζ = 1/4": [35, 47, 66, 411, 418, 456], "ζ = 1/2": [58, 82, 99, 401, 402, 441], "ζ = 3/4": [68, 92, 107, 383, 386, 463], "ζ = 1": [71, 71, 116, 376, 376, 503]}, "(ζ, ζ, ζ)": {"ζ = 0": [0, 0, 0, 426, 426, 459], "ζ = 1/8*": [24, 24, 46, 422, 422, 454], "ζ = 1/4*": [41, 41, 84, 415, 415, 453], "ζ = 3/8*": [48, 48, 108, 410, 410, 461], "ζ = 1/2": [51, 51, 116, 409, 409, 467]}}, "density_of_states": {"bin_width_cm-1": 40, "percent_of_modes": [2, 27, 21, 0, 0, 0, 0, 0, 0, 18, 16, 15, 1]}, "mean_frequency_cm-1": 247, "mean_frequency_by_element_cm-1": {"Be": 409, "Po": 85}, "debye_temperature_of_the_mean_frequency_K": 474, "widest_gap_cm-1": 260, "branch_groups": [{"branches": 3, "range_cm-1": [0, 116], "kinetic_energy_percent": {"Po": 98}}, {"branches": 2, "range_cm-1": [376, 426], "kinetic_energy_percent": {"Be": 97}}, {"branches": 1, "range_cm-1": [437, 503], "kinetic_energy_percent": {"Be": 99}}], "zero_point_energy_meV_per_atom": 46.0, "vibrational_free_energy_meV_per_atom": {"50 K": 45, "100 K": 40, "200 K": 21, "298 K": -6, "600 K": -131, "1000 K": -354}, "vibrational_entropy_J_per_K_mol_atoms": {"50 K": 5.4, "100 K": 12.6, "200 K": 23.2, "298 K": 31.1, "600 K": 47.1, "1000 K": 59.5}, "isochoric_heat_capacity_J_per_K_mol_atoms": {"50 K": 8.4, "100 K": 12.4, "200 K": 18.3, "298 K": 21.3, "600 K": 23.9, "1000 K": 24.6}, "isochoric_specific_heat_at_298_K_J_per_g_K": 0.196, "mean_on_site_force_constant_N_per_m": {"Be": 91, "Po": 127}, "rms_displacement_along_one_axis_at_298_K_Å": {"Be": 0.108, "Po": 0.089}, "rms_displacement_along_one_axis_at_0_K_Å": {"Be": 0.072, "Po": 0.034}}, "structure": {"cell": {"a": 5.87}, "sites": [["Be", "4a", 0, 0, 0], ["Po", "4c", 0.25, 0.25, 0.25]], "relaxed_in": "r²SCAN", "starting_structure": "a calculated one from the Materials Cloud three-dimensional crystals database, as copied in the data set Massive Atomic Diversity"}, "ground_state": {"method": "r²SCAN", "program": "dft", "energy_above_hull_meV_per_atom": 0, "magnetic_order": "none"}, "notes_on_the_results": {"notes": ["The zone's boundary is listed only where a wave doubles the cell. The softest mode there has 96% of its kinetic energy on Po, and moves the atoms mostly across the wavevector."]}, "run_times": {"this_property": ["r²SCAN single point, 10 runs: from 3 s (2 atoms, 8×8×8 k-mesh) to 34 s (8 atoms, 128 k-points) on 4 vCPUs (AMD EPYC), summing to 3.5 min.", "r²SCAN single point, 14 runs (16 atoms, 64 k-points): 20 to 32 s each on 16 vCPUs (AMD EPYC), summing to 5.9 min.", "r²SCAN DFPT permittivity and Born charges with their ground state (2 atoms, 7×7×7 k-mesh, 8×8×8 k-mesh for the field's response in a reduced basis, 12×12×12 k-mesh for the sum of the electric susceptibility): 19 s on 4 vCPUs (Intel Xeon 6975P-C).", "phonopy, phonon spectrum and thermal properties from given force constants (2 atoms): 2 s on 4 vCPUs (AMD EPYC).", "phonopy, phonon density of states from given force constants (2 atoms): 2 s on 4 vCPUs (AMD EPYC).", "phonopy, phonon dispersion from given force constants (2 atoms): 2 s on 4 vCPUs (AMD EPYC).", "Together these used 1.8 vCPU-hours."]}}